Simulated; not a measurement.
{"formula": "Sr2NiZn2P3", "space_group": "P6_3/mmc", "property": "band gap", "method": {"name": "HSE06, without phonons or spin–orbit coupling", "program": "dft", "known_error": "In our tests HSE06 closed several narrow gaps, of up to 0.3 eV, and an optical one of 0.75 eV. A zero can also be false where the real crystal has a lower symmetry."}, "caution": "Some of these results are doubtful; see the notes after them.", "values": {"band_gap_eV": 0.0}, "structure": {"cell": {"a": 4.012, "c": 23.153}, "sites": [["Sr", "4e", 0, 0, 0.155], ["Ni", "2c", "1/3", "2/3", 0.25], ["Zn", "4f", "1/3", "2/3", 0.5396], ["P", "2d", "1/3", "2/3", 0.75], ["P", "4f", "1/3", "2/3", 0.0693]], "relaxed_in": "r²SCAN", "starting_structure": "a calculated one, made by putting other elements into a structure from the Materials Project or the Crystallography Open Database and relaxing it with the learned potential PET-OMat"}, "ground_state": {"method": "r²SCAN", "program": "dft", "energy_above_hull_meV_per_atom": 40, "band_gap_eV": 0.0, "magnetic_order": "ferromagnetic", "kind_of_order_is_decided_in_this_method": false}, "notes_on_the_results": {"notes": ["Neither spin has a gap at the Fermi level in HSE06.", "The moments change markedly in HSE06: one on Ni is 0.04 μB, against 0.18 μB in r²SCAN.", "The remaining notes are on the crystal's structure and ground state.", "The magnetic order is undecided, since the lowest states are too close to rank with confidence. DFT often gives a metal weak moments that the real one lacks, so this one's may not be real."]}, "run_times": {"this_property": ["HSE06 single point with band energies (16 atoms, 98 k-points, bands at 7 k-points, spin-polarised): 1.7 min on 16 vCPUs (AMD EPYC)."]}}